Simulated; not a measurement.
{"formula": "RbCuH2F8", "space_group": "C2/m", "property": "effective masses", "method": {"name": "r²SCAN without spin–orbit coupling or phonons, as the bare bands' conductivity masses, averaged over each edge's carriers at 300 K", "program": "The DFT code and BoltzTraP2 26.3.1"}, "notes": ["A carrier's mass is the harmonic mean over directions.", "The distance to the next band is the least at one k-point, among the states within 0.1 eV of the edge.", "Values are capped at 50 mₑ. A heavier mass is only rough, and the interpolation's noise can make it far too light.", "Coordinates of k are in the reciprocal axes of the conventional cell.", "The remaining notes are on the crystal's structure and ground state.", "In our tests on oxides and fluorides of Cu or Ag that is beyond divalent, the gap in r²SCAN was typically 45 to 65% narrower than HSE06's, which may itself be too wide."], "caution": "Some of these results are doubtful; see the notes after them.", "structure": {"cell": {"a": 8.447, "b": 5.267, "c": 7.757, "beta": 102.82}, "sites": [["Rb", "2a", 0, 0, 0], ["Cu", "2c", 0, 0, 0.5], ["H", "4i", 0.2895, 0, 0.7547], ["F", "4i", 0.2143, 0, 0.5487], ["F", "4i", 0.3222, 0, 0.8807], ["F", "8j", -0.0041, 0.2337, 0.337]], "relaxed_in": "r²SCAN", "starting_structure": "a calculated one from the Alexandria database"}, "values": {"electron_mass_mₑ": 9.2, "electron_masses_by_direction_mₑ": {"along b": 5.0, "along a": 8.4, "normal to the ab plane": "over 50"}, "electron_density_of_states_mass_mₑ": 8.4, "effective_density_of_conduction_states_at_300_K_per_cm3": 6.1e+20, "conduction_bottom_at": "zone-boundary point k = (1, 0, 0)", "distance_to_the_next_conduction_band_eV": 0.1, "hole_mass_mₑ": 7.4, "hole_masses_by_direction_mₑ": {"along b": 2.9, "at 4° from c": 20, "at 4° from the normal to the bc plane": "over 50"}, "hole_density_of_states_mass_mₑ": 11, "effective_density_of_valence_states_at_300_K_per_cm3": 8.8e+20, "valence_top_at": "zone-boundary point k = (1, 0, −0.5)", "distance_to_the_next_valence_band_eV": 0.04}, "ground_state": {"method": "r²SCAN", "program": "dft", "energy_above_hull_meV_per_atom": 54, "magnetic_order": "none"}, "notes_on_the_results": {"notes": ["Electrons, whose edge lies at the zone-boundary point k = (1, 0, 0): 4.99 mₑ along b, 8.37 along a and 140 normal to the ab plane, with a harmonic mean of 9.18. Their density-of-states mass, with all bands and valleys, is 8.37 mₑ. At the edge's own wavevector, the next band lies 0.39 eV higher. Among the states within 0.1 eV of the edge, that vertical distance falls to about 0.10 eV.", "Holes, whose edge lies at the zone-boundary point k = (1, 0, −0.5): 2.92 mₑ along b, 19.6 at 4° from c and 93 at 4° from the normal to the bc plane, with a harmonic mean of 7.41. Their density-of-states mass, with all bands and valleys, is 10.7 mₑ. At the edge's own wavevector, the next band lies 0.24 eV lower. Among the states within 0.1 eV of the edge, that vertical distance falls to about 0.04 eV.", "The gap of these bands, 1.13 eV, is well under HSE06's with spin–orbit coupling, 2.64, but HSE06 can overstate the gaps of such compounds, so either may be the nearer."], "on_the_method": {"known_error": "We have no test on bands as narrow as its electrons' and holes', whose masses depend strongly on the functional, and whose real carriers often hop as small polarons."}}, "run_times": {"this_property": ["r²SCAN single point with band energies (12 atoms, 63 k-points, bands at 88 k-points): 14 s on 4 vCPUs (Intel Xeon).", "r²SCAN single point with band energies, 3 runs (12 atoms, 63 k-points): from 8 s (bands at 320 k-points) to 19 s (bands at 298 k-points) on 16 vCPUs, summing to 36 s.", "BoltzTraP2, band interpolation and Boltzmann transport (12 atoms, 8 bands, 350 irreducible k-points): 5 s on 4 vCPUs (AMD EPYC).", "Together these used 11 vCPU-minutes."]}}